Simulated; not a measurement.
{"title": "Dissociative adsorption, on bare α-Al₂O₃(0001): TiCl₄ dissociates at its bond to Cl", "sort": "dissociative adsorption", "process": "Steps of this sort occur in chemical vapour and atomic layer deposition. These molecules and this surface are one of many combinations that were calculated for comparison, and need not be a working process.", "equation": "TiCl₄ → TiCl₃* + Cl*", "notation": "A star marks what is bound to the surface.", "surface": "bare α-Al₂O₃(0001)", "molecules": ["TiCl₄, titanium tetrachloride"], "series": [{"series": "on several surfaces: TiCl₄ dissociates at its bond to Cl", "what_changes": "the surface", "here": "bare α-Al₂O₃(0001)"}, {"series": "on bare α-Al₂O₃(0001): MCl₄ dissociates at its bond to Cl", "what_changes": "the central atom M", "here": "Ti"}, {"series": "on bare α-Al₂O₃(0001): TiL₄ dissociates at its bond to L", "what_changes": "the ligand L", "here": "Cl"}, {"series": "on bare α-Al₂O₃(0001): TiCl₄ loses one Cl after another, the first as it arrives from the gas", "what_changes": "the number of ligands already lost", "here": 0}], "method": {"slab": "The slab was cut from the bulk crystal, with 4 Al–O₃–Al layers, of which the lowest is held. Its back is bare and relaxed. The cell has r²SCAN+rVV10's own lattice constants. For this record DFT relaxed all but the 35 held atoms of the slab's 140 (Al₅₆O₈₄), in a periodic cell of 12.58 by 12.58 Å at 120° (1.37 nm²) that is 25 Å high. Any DFT that went into making the slab beforehand, as for its lattice constants, was done in our DFT code, another plane-wave PAW code.", "dft": "Plane-wave PAW DFT in VASP 6.6.1, with a cutoff of 500 eV, the Γ point alone, Gaussian smearing of 0.01 eV and a dipole correction. Each gas is one molecule in a box, at the same cutoff. The PAW datasets are VASP's Al, Cl_h, O_GW_new and Ti_sv_GW, whose projectors are applied in real space on slabs. Structures were converged on r²SCAN+rVV10's own forces, to 0.03 eV/Å unless a doubt says otherwise, by our optimiser, in which a learned potential only chooses the next point. Each energy is then a single point from a fresh start, with its total moment held at a whole number. Where a closed shell on a slab had orbitals that polarise easily, or a narrow gap, a start with opposed moments was tried too, and a triplet if that won, if the gap was narrow or, in r²SCAN+rVV10, if one atom had filled and empty levels close together. A molecule with a small gap was tried at other total moments. Other methods began from r²SCAN+rVV10's moments, and on a slab kept an open shell's total. The lowest state is given, and that search can miss a lower one. The values in HSE06-D3(BJ), rev-vdW-DF2 and RPBE are such single points on r²SCAN+rVV10's structures, and not those methods' own minima or saddles. RPBE has no dispersion term, so can put a state that dispersion binds, as it does a large adsorbed molecule, far too high. Short launches in RPBE start each run, seed its spins, and print the charges of r²SCAN+rVV10's orbitals, which they then hold still. Their energies and forces, of which VASP can warn, aren't used.", "search": "Paths were searched with the potential PET-MAD (PET-MAD-S 1.6, learned from r²SCAN without spin), with D3(BJ) added. From 6 choices of reacting atoms it relaxed 224 poses with the bonds half made, tried to climb from 33 of them to saddles, and drove the bonds from 20 other starts, and found 42 paths, repeats included. The choices were of these sorts: with the molecule's Ti brought to an O atom bonded to three Al, and its Cl to an Al atom bonded to three O, across the bond between those; with the molecule's Ti brought to an O atom bonded to three Al, and its Cl to an Al atom bonded to three O. A second learned potential made 165 further searches for saddles and relaxed 200 poses of the adsorbed gas. The path that is given began as the second potential's proposal. 7 of the lowest paths were then tried in DFT. The record gives one that runs downhill from the gas if there is one, and otherwise the lowest, preferring those without side reactions. Each saddle has a negative curvature in DFT, and was followed down on both sides. A lower path, or another reaction altogether, may exist. Any barrier between the gas and the path's start wasn't searched for in DFT.", "zero_point_terms": "They are harmonic, from the vibrations of 13 atoms at and around the reacting bonds, with all the others held. Each is for r²SCAN+rVV10's own states, and needn't suit a method whose value is between others. DFT's are from central differences of 0.03 Å, which soften the turning of an X–H, so that a free H₂'s or HF's reads up to about 200i cm⁻¹. "}, "known_errors": ["This sort of step missed our check against measurements. Against 2 measured activation energies of water's and methanol's sticking on Si(001), with zero-point terms added, r²SCAN+rVV10 was off by 0.45 eV on average (123% of their mean size), and too low in each. On the same structures the error was 0.27 eV (74%) in HSE06-D3(BJ), 0.33 eV (92%) in rev-vdW-DF2, 0.15 eV (40%) in RPBE. An apparent activation energy of sticking is only a rough measure of the saddle's energy from the gas. No precursor was checked. These checks, and any counts of repeated searches, are from calculations in our DFT code, another code. On our DFT code's structures for 81 cases, VASP's barriers and energies differed from that code's by a mean 0.016 eV in r²SCAN+rVV10 (1.4% of their mean size), by 0.009 eV or less in HSE06-D3(BJ) and RPBE (under 1%), and by 0.031 eV in rev-vdW-DF2 (3%). In the 38 quickest of 64 cases that were repeated whole, r²SCAN+rVV10's values differed by a median 0.013 eV (1%). But three of those searches ended with another path or site, and had values up to fourfold, or 1.5 eV, apart.", "In 97 random steps of this kind, searched with one potential, a second search with twice the tries found a path more than 0.1 eV lower, or one with no barrier, in 16, where barriers averaged 0.9 eV. Three slower ones hadn't ended, and neither search can find a mechanism that wasn't among its routes.", "In our DFT code, a finer k-mesh moved barriers and reaction energies by under 0.01 eV on average (under 1%), and by 0.17 eV at most.", "Energies are electronic ones, extrapolated to no smearing, with no zero-point, thermal or entropy terms and no spin–orbit coupling. They hold for this slab and coverage, and the slab's size wasn't varied for this case."], "doubts": ["Some of these results are doubtful; see the notes after them."], "reacting_bonds": {"site_and_mechanism": "with the molecule's Ti brought to an O atom bonded to three Al, and its Cl to an Al atom bonded to three O", "bonds_to_form": ["Ti141–O125", "Cl142–Al139"], "bonds_to_break": ["Ti141–Cl142"]}, "outcome": "One saddle was found on the path.", "values": [{"quantity": "barrier, with further reactions", "definition": "The energy of the saddle less that of the path's start. It isn't that of the equation as written, since other bonds have changed too (in the path's start, O118–Ti141, O132–Ti141 and Al134–Cl144 formed, and Ti141–Cl144 parted).", "eV": {"r²SCAN+rVV10": 0.15, "HSE06-D3(BJ)": 0.15, "rev-vdW-DF2": 0.14, "RPBE": -0.05}, "agreement": "The slab's 3 methods with dispersion span 0.01 eV, or 7% of r²SCAN+rVV10's value. RPBE, without dispersion, has the opposite sign to r²SCAN+rVV10.", "zero_point_term_to_add_eV": {"r²SCAN+rVV10": -0.01}}, {"quantity": "saddle's energy from the gas", "definition": "The energy of the saddle less that of the reactants apart. It's negative where the saddle lies below the gas's level.", "eV": {"r²SCAN+rVV10": -3.36, "HSE06-D3(BJ)": -3.58, "rev-vdW-DF2": -3.12, "RPBE": -1.63}, "agreement": "The slab's 3 methods with dispersion agree on the sign, and span 0.46 eV, or 14% of r²SCAN+rVV10's value. RPBE, without dispersion, has the same sign as r²SCAN+rVV10.", "zero_point_term_to_add_eV": {"r²SCAN+rVV10": 0.01}}, {"quantity": "reverse barrier, with further reactions", "definition": "The energy of the saddle less that of the path's end. It isn't that of the equation as written, since other bonds have changed too (in the path's end, O118–Ti141, O132–Ti141 and Al138–Cl145 formed, and Ti141–Cl145 parted).", "eV": {"r²SCAN+rVV10": 0.48, "HSE06-D3(BJ)": 0.51, "rev-vdW-DF2": 0.46, "RPBE": 0.61}, "agreement": "The slab's 3 methods with dispersion span 0.05 eV, or 10% of r²SCAN+rVV10's value.", "zero_point_term_to_add_eV": {"r²SCAN+rVV10": 0.01}}, {"quantity": "largest rise, with further reactions", "definition": "Each method's own largest rise from one state to a later one, between the reactants and the products, among the states that it calculated. In r²SCAN+rVV10 it's from the path's start to the saddle. It isn't that of the equation as written, since other bonds have changed too (in the path's start, O118–Ti141, O132–Ti141 and Al134–Cl144 formed, and Ti141–Cl144 parted).", "eV": {"r²SCAN+rVV10": 0.15, "HSE06-D3(BJ)": 0.15, "rev-vdW-DF2": 0.14, "RPBE": 0.0}, "agreement": "The slab's 3 methods with dispersion span 0.01 eV, or 7% of r²SCAN+rVV10's value.", "zero_point_term_to_add_eV": {"r²SCAN+rVV10": -0.01}}, {"quantity": "reaction energy, with further reactions", "definition": "The energy of the path's end less that of the reactants apart. It's negative where the step releases energy. The product is the minimum in which this path ends, and may not be the lowest. It isn't that of the equation as written, since other bonds have changed too (in the path's end, O118–Ti141, O132–Ti141 and Al138–Cl145 formed, and Ti141–Cl145 parted).", "eV": {"r²SCAN+rVV10": -3.85, "HSE06-D3(BJ)": -4.09, "rev-vdW-DF2": -3.58, "RPBE": -2.24}, "agreement": "The slab's 3 methods with dispersion agree on the sign, and span 0.51 eV, or 13% of r²SCAN+rVV10's value. RPBE, without dispersion, has the same sign as r²SCAN+rVV10.", "zero_point_term_to_add_eV": {"r²SCAN+rVV10": 0.0}}], "notes": ["In the potential, 1 of the 42 paths that were found reached the product with no saddle.", "No rate is given, since the barrier or the vibrations that were calculated don't support one.", "HSE06-D3(BJ)'s exact exchange is on VASP's coarser grid (PRECFOCK = Fast). "], "states": {"about": "All of these are r²SCAN+rVV10's, unless a key names another method. An atom's number is its place in the cell, and a bonded neighbour is any atom within about 1.3 times the sum of the covalent radii, which at a saddle can be a mere contact. Energies count from the surface before the step, with any arriving gas far away. An imaginary wavenumber is from DFT's curvature along a direction that the optimiser's model gave, so its size is roughly a lower limit. A slab's gap and edges are those of the whole thin slab at its k-points, surface states and underside included, so they aren't the material's own. Where a molecule has no bound empty level, its LUMO is a state of its box. The dipole is the whole cell's, and is positive where its positive end is on top. Bader's charges are from VASP's smooth valence density, in basins that critic2 found, and in tests lay up to 0.23 e from those of our DFT code (about 6% of Si's, and 10% of H's). ", "in_order": [{"state": "the surface before the step", "is": "a minimum", "bonded_neighbours_Å": {"O125": "Al138 1.69, Al111 1.80, Al104 1.89", "Al139": "O118 1.69, O130 1.69, O126 1.69, Al76 3.17"}, "bader_charges_e": {"O125": -1.64, "Al139": 2.45}, "gap_eV": {"r²SCAN+rVV10": 5.36, "HSE06-D3(BJ)": 6.16}, "band_edges_from_the_vacuum_eV": {"r²SCAN+rVV10": {"highest_filled": -6.7, "lowest_empty": -1.34}, "HSE06-D3(BJ)": {"highest_filled": -7.44, "lowest_empty": -1.28}}, "dipole_e_Å": -0.02}, {"state": "the arriving gas", "is": "a molecule of TiCl₄", "lengths_Å": {"Ti141–Cl142": 2.17}, "bonded_neighbours_Å": {"Ti141": "Cl145 2.17, Cl144 2.17, Cl142 2.17, Cl143 2.17", "Cl142": "Ti141 2.17"}, "bader_charges_e": {"Ti141": 2.01, "Cl142": -0.5}, "homo_lumo_gap_eV": {"r²SCAN+rVV10": 4.08, "HSE06-D3(BJ)": 5.12}}, {"state": "the path's start", "is": "a minimum", "energy_eV": -3.51, "lengths_Å": {"Ti141–O125": 2.19, "Cl142–Al139": 2.23, "Ti141–Cl142": 2.58}, "bonded_neighbours_Å": {"O125": "Al138 1.79, Al111 1.89, Al104 1.98, Ti141 2.19", "Al139": "O130 1.70, O126 1.70, O118 1.82, Cl142 2.23", "Ti141": "O118 1.96, O132 1.97, O125 2.19, Cl143 2.28, Cl145 2.47, Cl142 2.58, Cl144 2.66", "Cl142": "Al139 2.23, Ti141 2.58"}, "bader_charges_e": {"O125": -1.58, "Al139": 2.46, "Ti141": 2.16, "Cl142": -0.73, "sum over the atoms from the gas": -0.5}, "gap_eV": {"r²SCAN+rVV10": 1.91, "HSE06-D3(BJ)": 3.12}, "dipole_e_Å": -0.39, "other_bonds_since_the_reactants": "O118–Ti141, O132–Ti141, Al134–Cl144 and Al138–Cl145 formed, and Ti141–Cl144 parted"}, {"state": "the saddle", "is": "a saddle", "energy_eV": -3.36, "lengths_Å": {"Ti141–O125": 2.12, "Cl142–Al139": 2.14, "Ti141–Cl142": 3.4}, "angles_deg": {"Cl142–Ti141–O125": 90, "Ti141–Cl142–Al139": 63}, "bonded_neighbours_Å": {"O125": "Al138 1.80, Al111 1.90, Al104 1.98, Ti141 2.12", "Al139": "O126 1.71, O130 1.71, O118 1.89, Cl142 2.14", "Ti141": "O118 1.91, O132 1.92, O125 2.12, Cl143 2.23, Cl145 2.44, Cl144 2.70", "Cl142": "Al139 2.14"}, "bader_charges_e": {"O125": -1.57, "Al139": 2.46, "Ti141": 2.16, "Cl142": -0.79, "sum over the atoms from the gas": -0.56}, "gap_eV": {"r²SCAN+rVV10": 1.82, "HSE06-D3(BJ)": 2.89}, "dipole_e_Å": -0.58, "other_bonds_since_the_reactants": "O118–Ti141, O132–Ti141, Al134–Cl144 and Al138–Cl145 formed, and Ti141–Cl144 parted"}, {"state": "the path's end", "is": "a minimum", "energy_eV": -3.85, "lengths_Å": {"Ti141–O125": 1.95, "Cl142–Al139": 2.14, "Ti141–Cl142": 4.25}, "bonded_neighbours_Å": {"O125": "Al138 1.85, Al111 1.91, Al104 2.10, Ti141 1.95", "Al139": "O126 1.71, O130 1.74, O118 1.93, Cl142 2.14", "Ti141": "O118 1.83, O125 1.95, O132 2.04, Cl143 2.19, Cl144 2.49, Cl145 2.69", "Cl142": "Al139 2.14"}, "bader_charges_e": {"O125": -1.52, "Al139": 2.46, "Ti141": 2.17, "Cl142": -0.8, "sum over the atoms from the gas": -0.61}, "gap_eV": {"r²SCAN+rVV10": 2.0, "HSE06-D3(BJ)": 3.12}, "dipole_e_Å": -0.68, "other_bonds_since_the_reactants": "O118–Ti141, O132–Ti141, Al134–Cl144 and Al138–Cl145 formed, and Al76–Al139, Al104–O118 and Ti141–Cl145 parted"}]}, "structures": {"about": "Positions in Å of the reacting groups and the atoms that hold them, with the vacuum along +z. The slab is periodic in its plane, so two bonded atoms may be printed a cell apart. The minima and saddles are r²SCAN+rVV10's.", "the path's start": "Al104 10.75 2.07 11.23; Al111 8.09 1.57 11.71; O118 10.47 3.52 12.67; O125 9.69 1.20 12.66; O126 8.70 5.78 12.64; O130 7.70 3.11 12.45; O132 12.12 1.66 12.68; Al134 13.62 2.59 13.17; Al138 9.89 -0.52 13.13; Al139 8.83 4.16 13.16; Ti141 10.92 2.27 14.12; Cl142 8.70 3.09 15.12; Cl143 11.49 4.13 15.30; Cl144 13.30 1.75 15.19; Cl145 10.31 0.16 15.25", "the saddle": "Al104 10.75 2.06 11.20; Al111 8.09 1.58 11.71; O118 10.43 3.54 12.78; O125 9.71 1.19 12.65; O126 8.70 5.80 12.61; O130 7.72 3.11 12.46; O132 12.14 1.66 12.64; Al134 13.65 2.59 13.16; Al138 9.88 -0.53 13.13; Al139 8.74 4.22 13.27; Ti141 10.94 2.20 14.04; Cl142 8.19 3.78 15.29; Cl143 11.24 3.80 15.57; Cl144 13.35 1.73 15.15; Cl145 10.16 0.23 15.26", "the path's end": "Al104 10.80 1.99 11.15; Al111 8.10 1.61 11.77; O118 10.41 3.63 13.09; O125 9.69 1.13 12.70; O126 8.71 5.81 12.51; O130 7.75 3.13 12.61; O132 12.10 1.62 12.60; Al134 13.53 2.62 13.11; Al138 9.91 -0.65 13.15; Al139 8.66 4.37 13.42; Ti141 10.73 2.10 14.04; Cl142 7.96 5.07 15.32; Cl143 9.74 2.67 15.92; Cl144 12.90 2.46 15.21; Cl145 10.42 -0.29 15.22"}, "notes_on_the_results": {"doubts": ["By the path's start, O118–Ti141, O132–Ti141 and Al134–Cl144 formed, and Ti141–Cl144 parted too. The equation doesn't show that, and the energies include it.", "By the path's end, Al138–Cl145 formed, and Ti141–Cl145 parted too. The equation doesn't show that, and the energies include it."]}, "run_times": ["search for the step's paths with the learned potential PET-MAD and D3(BJ) (145 atoms): 4,372 s on 16 vCPUs (AMD EPYC).", "first guesses at the step's saddles with the learned potential PET-MAD and D3(BJ) (145 atoms): 492 s on 16 vCPUs (AMD EPYC).", "searches for saddles and their ends with a learned potential, and not DFT, 3 runs (145 atoms): 26 to 42 s each on one shared H100.", "turning groups about their bonds, with no energies: 3 s on 4 vCPUs (AMD EPYC).", "relaxations with a learned potential, and not DFT, 2 runs (145 atoms): 36 to 48 s each on one shared H100.", "checks of the proposed structures with the learned potential PET-MAD and D3(BJ), 2 runs (145 atoms): 26 to 287 s each on 8 vCPUs (Intel Xeon).", "r²SCAN+rVV10 relaxation in VASP, with the learned potential PET-MAD choosing the steps, 5 runs (140 to 145 atoms): 425 to 2,989 s each on 32 vCPUs (AMD EPYC, Intel Xeon).", "r²SCAN+rVV10 single point in VASP, after a rough start in RPBE, 8 runs (140 to 145 atoms): 270 to 1,241 s each on 32 vCPUs (AMD EPYC, Intel Xeon).", "r²SCAN+rVV10 relaxation of a molecule in VASP, with the learned potential PET-MAD choosing the steps (5 atoms): 191 s on 8 vCPUs (AMD EPYC).", "r²SCAN+rVV10 single point of a molecule in VASP, after a rough start in RPBE (5 atoms): 210 s on 8 vCPUs (AMD EPYC).", "r²SCAN+rVV10 search for saddles and their ends in VASP, with the learned potential PET-MAD choosing the steps (145 atoms): 11,239 s on 32 vCPUs (AMD EPYC).", "search for the lowest product with the learned potential PET-MAD and D3(BJ) (145 atoms): 421 s on 16 vCPUs (AMD EPYC).", "rev-vdW-DF2 single point of a molecule in VASP, after a rough start in RPBE (5 atoms): 841 s on 8 vCPUs (AMD EPYC).", "RPBE single point of a molecule in VASP, after a rough start in RPBE (5 atoms): 155 s on 8 vCPUs (AMD EPYC).", "HSE06-D3(BJ) single point of a molecule in VASP, after a rough start in RPBE (5 atoms): 67 s on 8 vCPUs (AMD EPYC).", "rev-vdW-DF2 single point in VASP, after a rough start in RPBE, 4 runs (140 to 145 atoms): 294 to 1,078 s each on 16 vCPUs (AMD EPYC, Intel Xeon).", "RPBE single point in VASP, after a rough start in RPBE, 4 runs (140 to 145 atoms): 214 to 836 s each on 16 vCPUs (Intel Xeon).", "HSE06-D3(BJ) single point in VASP, after a rough start in RPBE, 4 runs (140 to 145 atoms): 611 to 1,233 s each on 32 vCPUs (AMD EPYC, Intel Xeon).", "r²SCAN+rVV10 force constants by finite differences in VASP, 4 runs (140 to 145 atoms): 6,629 to 8,661 s each on 32 vCPUs (AMD EPYC, Intel Xeon).", "r²SCAN+rVV10 force constants by finite differences in VASP (5 atoms): 1,065 s on 8 vCPUs (Intel Xeon)."]}